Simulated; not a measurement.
{"formula": "C24H16Cd2N14O6", "space_group": "P-1", "property": "Bader charges", "method": {"name": "r²SCAN+rVV10, with Bader's analysis of the density", "program": "our DFT code", "known_error": "In our tests on over 100 crystals, our DFT code's and VASP's mean charges of an element differed by 0.01 e in the median, and by about 0.3 e at most, in perchlorates, where our DFT code's match a calculation with all the electrons."}, "notes": ["Sites are numbered by element in the order of the structure's list, and are given only where an element's atoms differ by 0.05 e or more.", "A Bader charge is not an oxidation state: in a salt it's usually smaller, and in an alloy it also counts how the atoms share the space.", "Our own script averages the atoms' charges, and gives any maximum of the density on a bond between two like atoms of a non-metal or metalloid to those atoms.", "The remaining notes are on the crystal's structure and ground state.", "r²SCAN makes azides too stable beside N₂. So an azide can seem stable though the real one would release energy by giving off N₂.", "The gap in r²SCAN+rVV10 is typically 20 to 30% too narrow, by our tests."], "structure": {"cell": {"a": 6.23, "b": 10.578, "c": 11.121, "alpha": 107.81, "beta": 95.4, "gamma": 107.08}, "sites": [["Cd", "2i", 0.1877, 0.3174, 0.1973], ["C", "2i", 0.0496, 0.5623, 0.1315], ["C", "2i", 0.0888, 0.3969, 0.9468], ["C", "2i", 0.1243, 0.6232, 0.2738], ["C", "2i", 0.1541, 0.7628, 0.3445], ["C", "2i", 0.1967, 0.2875, 0.9031], ["C", "2i", 0.2255, 0.8116, 0.4771], ["C", "2i", 0.2455, 0.585, 0.4583], ["C", "2i", 0.2698, 0.7212, 0.5355], ["C", "2i", 0.2866, 0.1055, 0.9435], ["C", "2i", 0.2897, 0.2669, 0.793], ["C", "2i", 0.3736, 0.0739, 0.8316], ["C", "2i", 0.3755, 0.1567, 0.7561], ["O", "2i", 0.2015, 0.2735, 0.3938], ["O", "2i", 0.2156, 0.1025, 0.2299], ["O", "2i", 0.2086, 0.0783, 0.4174], ["N", "2i", 0.1298, 0.4603, 0.074], ["N", "2i", 0.1744, 0.537, 0.3306], ["N", "2i", 0.2013, 0.21, 0.9789], ["N", "2i", 0.2179, 0.7606, 0.8555], ["N", "2i", 0.2081, 0.1495, 0.3485], ["N", "2i", 0.3149, 0.6813, 0.8172], ["N", "2i", 0.4111, 0.6015, 0.778], ["H", "2i", 0.1282, 0.8348, 0.2984], ["H", "2i", 0.2452, 0.9195, 0.5325], ["H", "2i", 0.2829, 0.5116, 0.4998], ["H", "2i", 0.2833, 0.0446, 1.0065], ["H", "2i", 0.2933, 0.3348, 0.7369], ["H", "2i", 0.3241, 0.7553, 0.6387], ["H", "2i", 0.4401, 0.9876, 0.8067], ["H", "2i", 0.4418, 0.1368, 0.6684]], "relaxed_in": "r²SCAN+rVV10", "starting_structure": "a measured one from the Crystallography Open Database"}, "values": {"mean_charges_e": {"Cd": 1.34, "C": 0.28, "O": -0.57, "N": -0.54, "H": 0.1}, "charges_of_unlike_sites_e": {"C1": 0.59, "C2": 0.6, "C3": 0.54, "C4": -0.01, "C5": 0.53, "C6": 0.0, "C7": 0.55, "C8": 0.0, "C9": 0.56, "C10": -0.01, "C11": -0.01, "C12": -0.02, "O1": -0.59, "O2": -0.6, "O3": -0.52, "N1": -1.3, "N2": -1.31, "N3": -1.3, "N4": -0.25, "N5": 0.87, "N6": -0.23, "N7": -0.26}, "mean_basin_volumes_Å3": {"Cd": 14.6, "C": 9.9, "O": 16.4, "N": 13.0, "H": 5.9}}, "ground_state": {"method": "r²SCAN+rVV10", "program": "our DFT code", "energy_above_hull_meV_per_atom": 384, "magnetic_order": "none"}, "notes_on_the_results": {"notes": ["The remaining notes are on the crystal's structure and ground state.", "Its volume ends 6% smaller than in the measured structure from which it began. The calculation leaves out thermal and zero-point expansion."]}, "run_times": {"this_property": ["Our DFT code, r²SCAN+rVV10 single point with Bader charges (62 atoms, 72 k-points): 50 s on 16 vCPUs (AMD EPYC)."]}}